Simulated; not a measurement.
{"material": "amorphous SiO₂/largely crystalline HfO₂ with an oxide layer of 75% Tc and 25% Ba", "family": "dipole layers between amorphous silica and largely crystalline hafnia", "design": {"dopant": "Tc", "codopant": "Ba", "share": 25}, "added_cations_1e14_per_cm2": {"Ba": 1.81, "Tc": 5.44}, "method": "Learned potentials made this structure. NEP89 quenched the two films, and PET-MAD relaxed them, and then, with every mass set to 25 u, melted the middle of the stack at 5000 K, held it at 3200 K for 4.5 ps, cooled it to 1400 K in 9 ps and then to 100 K, and relaxed it. r²SCAN at 500 eV (PAW, Γ point, dipole correction) then relaxed it for up to 12 steps, towards 0.12 eV/Å. Atoms tagged 0 stayed where the potentials put them, and those tagged 2 moved as one body. The undoped stacks' and crystalline oxides' values were calculated beforehand in the DFT code, with the same PAW files. A threshold shift is the vacuum step of a blank, which is the same stack with a layer of HfO₂, less this stack's. In trials with Tc alone, no chain of bonds joined the silica to the hafnia in 8 of 11 cells. The shift of such a cell is that of two separate faces with the oxide between them, and not of a bonded gate stack.", "check_against_measurements": "This method missed its check: for six elements, differences between mean shifts were 0.32 V off, where 0.25 was allowed and predicting no change gives 0.44. That supports a large change's direction, and not its size. The other quantities are unchecked. No measured shift was compared for Ba. No measured shift was compared for Tc.", "limits": "There is no silicon channel, gate metal or fixed charge, and the layer was put at the interface by hand. The potentials have no explicit long-range electrostatics. PET-MAD's energies favour large dipoles more than r²SCAN's do, so it probably exaggerates differences between layers. The slab's free faces can set its gap. The melt's height is fixed by an assumed volume for each oxide, which the added thickness mostly repeats.", "note": "This is one small glass. Its step scatters from glass to glass by 0.6 to 1.2 V, depending on the layer, so only the mean of many is a prediction. A state's shares are as the DFT code divides it among the atoms, and another division would give other shares.", "zero_of_the_shifts": "The blank only adds HfO₂ to HfO₂, which should shift nothing, yet its vacuum step lies 0.26 ± 0.05 V from that of the stack with no layer, for an unknown cause. So the zero of these shifts is unsure by about that much, and those from the blank were mostly more negative than the measured ones.", "r2SCAN": {"vacuum_step_hafnia_less_silica_eV": 1.165, "slab_gap_eV": 0.927, "highest_filled_state_shares": {"Si": 0.0, "O": 0.93, "Hf": 0.07, "Tc": 0.0, "Ba": 0.0}, "lowest_empty_state_shares": {"Si": 0.0, "O": 0.46, "Hf": 0.03, "Tc": 0.51, "Ba": 0.0}, "threshold_shift_V": -1.561, "largest_force_left_eV_per_angstrom": 0.746, "dopants": {"Ba": {"effective_coordination_number": 5.3, "oxygen_bond_angstrom": 2.705, "share_of_its_oxygens_on_Si": 0.25, "share_of_its_oxygens_on_Hf": 0.08}, "Tc": {"effective_coordination_number": 4.07, "oxygen_bond_angstrom": 1.73, "share_of_its_oxygens_on_Si": 0.04, "share_of_its_oxygens_on_Hf": 0.36}}, "Si_O_Si_bridges": 45, "oxygens_on_one_Si": 6, "O_O_bonds": 0}, "structure_from_the_learned_potentials": {"cell_angstrom": [10.5, 10.5, 33.0], "elements": "Si O O Si Si Si Si O O Si Si O Si O O O O O O Si O O Si O O O O Si O Si O Si O O O O O O Si O O O Si O Si O Si Si O Si O Si Si O O Si O O O O O O O Si O Si O O O O O O O O O O Hf O O O O O O Hf Hf O Hf Hf Hf Hf O Hf O O Hf Hf Hf O O O O O O Hf Hf O O O O O O O Hf O O Hf O O O O O Hf O Hf O O O O O O O Hf O Hf O Hf Hf O O O Hf O Hf Hf O O O Tc O Tc Tc O O O O Tc O Ba O O Tc O O O O O Ba O O O O O Tc O O", "tags": "1110011111001010100011011001101010001010101110000111001010011011011101011112112112111111121112112111212211211121221112212111221212211211211122111111111111111111111111111111111", "positions_angstrom": [[4.075, 1.739, 21.741], [4.22, 4.274, 10.796], [3.418, 7.891, 11.79], [3.596, 3.694, 6.76], [5.059, 10.08, 8.58], [7.081, 4.443, 12.329], [2.329, 6.703, 12.033], [9.547, 1.791, 11.827], [9.874, 10.338, 19.949], [9.939, 8.16, 12.74], [6.963, 6.134, 8.347], [6.933, 4.547, 8.638], [10.483, 0.492, 11.438], [4.485, 0.013, 5.37], [5.598, 4.123, 12.989], [4.47, 0.942, 7.884], [1.511, 0.949, 11.76], [0.477, 1.61, 8.027], [4.698, 9.013, 7.432], [1.615, 8.083, 7.219], [3.236, 5.513, 12.911], [10.177, 5.781, 9.497], [4.222, 6.594, 6.713], [0.088, 4.219, 11.612], [7.521, 3.747, 10.941], [10.227, 4.294, 7.369], [6.672, 10.283, 8.746], [4.47, 9.102, 11.471], [3.36, 2.676, 12.68], [5.058, 1.201, 6.367], [0.07, 2.927, 13.966], [3.952, 9.093, 5.968], [10.154, 0.08, 9.903], [4.401, 7.62, 5.432], [2.312, 8.982, 6.01], [0.42, 6.954, 7.146], [0.907, 7.309, 12.545], [8.428, 6.353, 7.645], [4.256, 3.062, 9.708], [5.656, 6.439, 7.455], [10.254, 9.725, 12.39], [4.059, 3.789, 8.308], [3.062, 1.348, 11.729], [3.309, 1.857, 10.204], [7.099, 3.207, 9.481], [4.502, 2.638, 5.916], [7.608, 0.792, 7.848], [0.862, 3.185, 7.844], [8.03, 2.126, 8.719], [7.206, 7.41, 11.291], [0.212, 1.009, 16.157], [0.768, 4.888, 10.294], [9.959, 5.845, 7.886], [2.048, 3.235, 6.744], [8.738, 7.819, 11.599], [10.395, 0.1, 8.281], [6.93, 7.011, 9.74], [1.39, 3.783, 9.271], [3.802, 5.15, 6.112], [4.419, 9.461, 9.899], [4.005, 0.054, 12.098], [8.996, 0.065, 7.418], [4.03, 3.02, 20.785], [4.045, 4.133, 12.396], [0.916, 9.347, 8.02], [9.741, 3.223, 12.571], [5.731, 2.412, 9.743], [5.993, 8.472, 11.797], [6.688, 1.162, 6.532], [1.974, 5.873, 10.698], [2.917, 7.122, 7.628], [6.946, 6.07, 12.231], [4.272, 6.854, 24.693], [4.041, 2.242, 23.343], [5.573, 1.037, 21.674], [6.824, 0.101, 27.63], [8.095, 5.796, 20.192], [6.333, 9.082, 15.778], [8.754, 5.877, 25.99], [7.915, 0.146, 22.54], [3.912, 5.028, 22.643], [10.018, 3.837, 25.249], [9.214, 7.423, 23.922], [2.291, 9.372, 22.51], [1.302, 0.454, 19.821], [8.153, 0.506, 17.227], [7.648, 1.957, 21.77], [5.138, 6.662, 22.974], [0.35, 2.115, 24.229], [5.352, 5.678, 26.5], [1.403, 3.44, 22.982], [5.597, 2.27, 24.817], [3.212, 2.956, 16.003], [3.665, 9.269, 26.458], [5.927, 9.772, 22.839], [10.435, 5.799, 24.697], [7.691, 7.456, 25.284], [3.982, 10.045, 23.693], [9.979, 5.179, 19.804], [6.67, 3.049, 23.113], [6.737, 4.679, 27.474], [1.993, 7.836, 23.603], [0.457, 7.378, 25.754], [5.584, 9.72, 26.44], [3.507, 4.923, 20.558], [6.921, 8.943, 21.104], [7.498, 2.544, 25.54], [6.607, 5.633, 24.537], [2.955, 0.645, 21.174], [4.557, 8.38, 21.871], [2.076, 2.34, 25.375], [6.49, 8.123, 23.771], [2.829, 0.412, 25.203], [6.15, 7.748, 26.61], [7.037, 6.037, 21.966], [9.024, 9.317, 21.368], [5.48, 0.972, 14.472], [6.47, 0.133, 24.823], [4.71, 3.964, 25.477], [9.76, 5.17, 22.846], [3.598, 6.409, 27.002], [2.929, 4.005, 24.202], [0.651, 2.249, 20.326], [0.7, 6.832, 20.167], [8.633, 9.135, 25.901], [9.977, 0.669, 25.345], [0.55, 7.515, 18.273], [8.989, 2.264, 27.579], [10.472, 9.433, 22.684], [1.925, 5.503, 24.968], [4.545, 1.155, 26.026], [7.83, 4.722, 23.157], [7.148, 7.14, 19.02], [8.266, 0.793, 26.461], [4.088, 9.007, 14.256], [10.297, 9.079, 24.696], [8.391, 3.92, 26.675], [6.102, 9.929, 18.729], [9.478, 2.365, 22.67], [1.595, 0.592, 23.516], [2.548, 7.536, 25.758], [1.543, 9.467, 25.506], [0.037, 3.789, 21.383], [5.584, 8.049, 19.916], [1.605, 5.248, 21.111], [8.501, 1.068, 14.541], [8.242, 3.897, 21.159], [6.891, 0.894, 18.306], [9.323, 7.42, 20.754], [9.648, 2.027, 15.311], [6.549, 5.448, 17.262], [7.158, 4.573, 18.67], [8.874, 3.11, 16.337], [6.027, 4.31, 16.125], [5.807, 1.931, 17.56], [2.394, 8.104, 18.076], [8.375, 3.939, 13.183], [9.231, 8.604, 16.528], [7.553, 1.659, 19.732], [0.99, 3.866, 17.271], [2.49, 3.142, 17.51], [1.656, 9.714, 18.042], [2.738, 7.647, 16.498], [4.973, 6.229, 20.502], [7.712, 6.34, 16.353], [3.47, 4.199, 18.504], [5.382, 6.826, 14.495], [9.413, 7.944, 14.2], [4.014, 0.006, 16.61], [5.152, 6.433, 17.398], [3.924, 8.647, 18.812], [1.588, 8.812, 20.635], [4.98, 10.089, 15.293], [2.303, 1.596, 18.31], [2.573, 6.6, 19.201]]}, "structure_after_r2SCAN": {"cell_angstrom": [10.5, 10.5, 33.0], "elements": "Si O O Si Si Si Si O O Si Si O Si O O O O O O Si O O Si O O O O Si O Si O Si O O O O O O Si O O O Si O Si O Si Si O Si O Si Si O O Si O O O O O O O Si O Si O O O O O O O O O O Hf O O O O O O Hf Hf O Hf Hf Hf Hf O Hf O O Hf Hf Hf O O O O O O Hf Hf O O O O O O O Hf O O Hf O O O O O Hf O Hf O O O O O O O Hf O Hf O Hf Hf O O O Hf O Hf Hf O O O Tc O Tc Tc O O O O Tc O Ba O O Tc O O O O O Ba O O O O O Tc O O", "tags": "1110011111001010100011011001101010001010101110000111001010011011011101011112112112111111121112112111212211211121221112212111221212211211211122111111111111111111111111111111111", "positions_angstrom": [[4.77, 1.78, 22.01], [4.261, 4.237, 10.797], [3.485, 7.843, 11.731], [3.596, 3.694, 6.76], [5.059, 10.08, 8.58], [7.081, 4.447, 12.35], [2.402, 6.673, 11.988], [9.58, 1.78, 11.908], [10.594, 10.529, 20.35], [10.01, 8.119, 12.72], [6.963, 6.134, 8.347], [6.933, 4.547, 8.638], [10.495, 0.483, 11.454], [4.485, 0.013, 5.37], [5.606, 4.079, 13.03], [4.47, 0.942, 7.884], [1.524, 0.939, 11.77], [0.477, 1.61, 8.027], [4.698, 9.013, 7.432], [1.615, 8.083, 7.219], [3.238, 5.456, 12.909], [10.204, 5.805, 9.491], [4.222, 6.594, 6.713], [0.062, 4.229, 11.582], [7.501, 3.728, 10.958], [10.227, 4.294, 7.369], [6.672, 10.283, 8.746], [4.531, 9.076, 11.476], [3.388, 2.637, 12.685], [5.058, 1.201, 6.367], [0.196, 3.079, 13.94], [3.952, 9.093, 5.968], [10.166, 0.108, 9.906], [4.401, 7.62, 5.432], [2.312, 8.982, 6.01], [0.42, 6.954, 7.146], [0.983, 7.3, 12.454], [8.428, 6.353, 7.645], [4.265, 3.034, 9.699], [5.656, 6.439, 7.455], [10.272, 9.694, 12.367], [4.059, 3.789, 8.308], [3.086, 1.3, 11.742], [3.332, 1.827, 10.219], [7.099, 3.208, 9.487], [4.502, 2.638, 5.916], [7.608, 0.792, 7.848], [0.862, 3.185, 7.844], [8.03, 2.126, 8.719], [7.221, 7.386, 11.31], [1.108, 1.389, 16.084], [0.778, 4.893, 10.288], [9.959, 5.845, 7.886], [2.048, 3.235, 6.744], [8.767, 7.753, 11.646], [10.395, 0.1, 8.281], [6.975, 6.979, 9.744], [1.39, 3.783, 9.271], [3.802, 5.15, 6.112], [4.404, 9.512, 9.91], [3.994, -0.005, 12.162], [8.996, 0.065, 7.418], [4.734, 3.061, 21.046], [4.074, 4.093, 12.388], [0.916, 9.347, 8.02], [9.752, 3.247, 12.584], [5.739, 2.393, 9.711], [6.077, 8.527, 11.668], [6.688, 1.162, 6.532], [2.034, 5.821, 10.669], [2.917, 7.122, 7.628], [6.912, 6.053, 12.23], [4.971, 6.878, 24.965], [4.726, 2.286, 23.604], [6.258, 1.074, 21.928], [7.503, 0.135, 27.887], [8.77, 5.854, 20.503], [6.981, 8.885, 15.853], [9.433, 5.912, 26.247], [8.605, 0.198, 22.813], [4.607, 5.062, 22.934], [10.697, 3.871, 25.506], [9.893, 7.462, 24.188], [2.969, 9.401, 22.755], [2.015, 0.597, 20.068], [9.086, 0.491, 17.625], [8.343, 1.997, 22.0], [5.802, 6.737, 23.243], [1.025, 2.151, 24.48], [6.031, 5.712, 26.757], [2.087, 3.503, 23.236], [6.28, 2.303, 25.084], [3.902, 3.441, 16.199], [4.344, 9.303, 26.715], [6.615, 9.829, 23.111], [11.111, 5.832, 24.958], [8.37, 7.49, 25.541], [4.664, 10.102, 23.939], [10.642, 5.249, 20.06], [7.382, 3.049, 23.377], [7.416, 4.713, 27.731], [2.758, 7.854, 23.839], [1.136, 7.412, 26.011], [6.263, 9.754, 26.697], [4.196, 4.956, 20.913], [7.6, 9.019, 21.327], [8.177, 2.578, 25.797], [7.292, 5.663, 24.808], [3.635, 0.708, 21.43], [5.242, 8.457, 22.126], [2.755, 2.375, 25.632], [7.177, 8.156, 24.008], [3.508, 0.446, 25.46], [6.829, 7.782, 26.867], [7.662, 6.042, 22.229], [9.726, 9.389, 21.665], [6.434, 0.36, 13.923], [7.149, 0.167, 25.08], [5.389, 3.998, 25.734], [10.404, 5.205, 23.1], [4.277, 6.443, 27.259], [3.606, 4.034, 24.498], [1.452, 2.427, 20.466], [1.344, 6.91, 20.382], [9.312, 9.169, 26.158], [10.656, 0.703, 25.602], [1.149, 7.698, 18.524], [9.668, 2.299, 27.836], [11.192, 9.42, 22.958], [2.604, 5.538, 25.224], [5.224, 1.189, 26.283], [8.485, 4.752, 23.436], [7.784, 7.158, 19.334], [8.946, 0.827, 26.718], [4.75, 8.566, 14.18], [10.97, 9.122, 24.983], [9.07, 3.954, 26.932], [6.816, 9.949, 18.871], [10.213, 2.366, 22.855], [2.275, 0.636, 23.772], [3.227, 7.57, 26.015], [2.222, 9.502, 25.763], [0.737, 3.855, 21.637], [6.237, 8.148, 20.165], [2.288, 5.346, 21.34], [9.144, 0.933, 14.962], [8.926, 3.925, 21.414], [7.652, 0.902, 18.474], [9.983, 7.492, 21.008], [10.23, 2.137, 15.456], [7.378, 5.723, 17.587], [7.688, 4.658, 18.95], [9.537, 3.168, 16.576], [6.916, 4.737, 16.265], [6.659, 1.882, 17.533], [2.992, 8.277, 18.372], [8.382, 3.926, 13.194], [9.98, 8.712, 16.462], [8.101, 1.743, 19.931], [1.69, 3.979, 17.726], [3.234, 3.321, 17.774], [2.271, 9.915, 18.292], [3.279, 7.802, 16.761], [5.558, 6.34, 20.749], [8.844, 6.399, 17.046], [4.211, 4.345, 18.794], [4.881, 6.147, 15.238], [9.655, 7.866, 14.222], [4.79, 0.091, 16.161], [5.982, 6.76, 17.578], [4.554, 8.794, 19.047], [2.283, 8.855, 20.838], [5.744, 9.758, 15.027], [3.181, 1.722, 18.475], [3.191, 6.72, 19.344]]}, "run_times": ["melt and quench of 2 cells with the learned potential PET-MAD, 64 runs (175 atoms): 2,248 to 10,662 s each on 4 vCPUs (AMD EPYC, Intel Xeon).", "r²SCAN relaxation, 127 runs (175 atoms): 218 to 2,602 s each on 16 vCPUs (AMD EPYC, Intel Xeon).", "HSE06 single point, 2 runs (175 atoms): 895 to 1,028 s each on 16 vCPUs (AMD EPYC)."]}